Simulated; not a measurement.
{"material": "rutile TiO₂ with 1 Mg for Ti and 1 interstitial Mg in 16 formula units, in the lowest arrangement found, stress-free", "wanted": "its energy against competing phases", "series": ["rutile TiO₂ with 1 Mg for Ti in 16 formula units, made neutral, in the lowest arrangement found, stress-free: what makes it neutral changes", "rutile TiO₂ with n times 1 Mg for Ti and 1 interstitial Mg, in the lowest arrangement found, stress-free: the share changes", "rutile TiO₂ with 1 M for Ti and 1 interstitial M in 16 formula units, in the lowest arrangement found, stress-free: M changes"], "method": "Plane-wave PAW DFT in VASP 6.6.1 (a patched build, r10), at 0 K and without spin, in a neutral periodic cell, Ti₁₅Mg₂O₃₂. It has a cutoff of 600 eV, mostly the GW potentials, a correction for Pulay stress, and 8 k-points, moved a quarter of a step off Γ. The learned potential PET-MAD relaxed all 5 distinct arrangements of the added and missing atoms. It then searched for distortions from 184 shaken starts, and PBEsol relaxed its lowest 3 minima and went on from the lowest. The arrangements had two searches, of which the second and longer favoured symmetric ones, and replaced the first only if PBEsol put it 3 meV per formula unit lower. Each functional relaxed the atoms and the lattice itself, and went on downhill wherever a vibration at Γ was unstable, alone or with a strain, whose stiffness was taken from the learned potential. So only distortions with this cell's period were tried. Each other phase has its own search and relaxations, in a cell and on a k-mesh of its own. HSE06's energies are for the r²SCAN+rVV10 structures, as PBEsol's on a fine k-mesh plus the hybrid's change from it on a coarse one.", "definitions": "A formula unit is that of the undoped host, TiO₂, with its share of any added or missing atoms. Energies have no zero-point or thermal part, and no surfaces. A cell's framework is the bonds of the cations on Ti's sites, up to 1.3 times each one's mean length. The cell counts as its phase while it keeps most of the ideal framework's bonds, gains few others, and keeps roughly its shape, so it may be tilted, distorted, or rebuilt around a dopant. Coordinations are Hoppe's effective ones.", "known_errors": ["Against measurements, where the first method is judged by marks that were set beforehand.", "The enthalpy from undoped rutile to anatase, brookite and α-PbO₂-type TiO₂, in r²SCAN+rVV10, PBEsol, the LDA and HSE06: 3 changes are off by 169%, 287%, 240% and 305% of their mean size (mark 50%); the sign is right in 0, 0, 0 and 0 of 3 (mark 100%). That misses.", "Every method here puts undoped anatase, brookite and α-PbO₂-type TiO₂ below rutile, though all three are measured to lie above it.", "In four cases, finer k-meshes moved these energies by up to 1.5 meV per formula unit (6% of that difference), and HSE06's by up to 4 meV (1% of that one).", "A doped cell is one arrangement, and not an average over them. So the arrangement, and the cell's shape, can decide the sign of a change, and of a trend with the share.", "The learned potential slightly favours polar forms. Of the first 135 cells that were searched again from another seed, two ended lower, by 1 and 4 meV per formula unit. "], "the anatase phase's energy over the rutile one's, in meV per formula unit": {"r²SCAN+rVV10": 6.9, "PBEsol": -41.5, "LDA": -23.6, "HSE06": -67.7, "methods_agree_on_the_sign": "no"}, "changes": {"from": "rutile TiO₂, stress-free", "the anatase phase's energy over the rutile one's, in meV per formula unit": {"r²SCAN+rVV10": 11.2, "PBEsol": 21.3, "LDA": 11.0, "HSE06": 23.6, "methods_agree_on_the_sign": "yes"}}, "each_phase_in_r²SCAN+rVV10": {"rutile": {"space_group": "Cm", "a_b_c_A": [4.615, 4.711, 2.944], "volume_per_formula_unit_A3": 31.99, "mean_bond_A_and_coordination": {"Ti": [1.934, 5.4], "Mg": [2.018, 5.9]}, "framework's_bonds": {"ideal": 96, "lost": 0, "new": 0}, "largest_shift_from_an_ideal_site_A": 0.4, "HSE06_gap_eV": 3.64}, "anatase": {"space_group": "Pmm2", "a_b_c_A": [3.834, 3.808, 9.429], "volume_per_formula_unit_A3": 34.42, "mean_bond_A_and_coordination": {"Mg": [1.998, 5.2], "Ti": [1.946, 5.8]}, "framework's_bonds": {"ideal": 96, "lost": 0, "new": 0}, "largest_shift_from_an_ideal_site_A": 0.35, "HSE06_gap_eV": 3.53}}, "run_times": ["a search with the learned potential PET-MAD, 2 runs (49 atoms): 262 to 343 s each on 16 vCPUs (AMD EPYC).", "a search with the learned potential PET-MAD, 2 runs (49 atoms): 308 to 379 s each on 32 vCPUs (AMD EPYC).", "PBEsol relaxation in VASP, 12 runs (49 atoms): 175 to 1,232 s each on 32 vCPUs (AMD EPYC, Intel Xeon).", "PBEsol forces on displaced atoms in VASP, 18 runs (49 atoms): 924 to 2,372 s each on 32 vCPUs (AMD EPYC, Intel Xeon).", "r²SCAN+rVV10 relaxation in VASP, 3 runs (49 atoms): 1,399 to 2,139 s each on 32 vCPUs (AMD EPYC).", "PBEsol permittivity and Born charges by perturbation theory in VASP, 3 runs (49 atoms): 2,052 to 3,291 s each on 32 vCPUs (AMD EPYC, Intel Xeon).", "r²SCAN+rVV10 forces on displaced atoms in VASP, 9 runs (49 atoms): 962 to 1,761 s each on 32 vCPUs (AMD EPYC, Intel Xeon).", "r²SCAN+rVV10 relaxation under constant forces in VASP (49 atoms): 2,758 s on 32 vCPUs (AMD EPYC).", "r²SCAN+rVV10 levels on a fine mesh in VASP (49 atoms): 1,117 s on 32 vCPUs (Intel Xeon).", "PBEsol relaxation under constant forces in VASP (49 atoms): 790 s on 32 vCPUs (AMD EPYC).", "PBEsol levels on a fine mesh in VASP, 3 runs (49 atoms): 897 to 1,261 s each on 32 vCPUs (AMD EPYC).", "LDA relaxation in VASP, 2 runs (49 atoms): 320 to 901 s each on 32 vCPUs (AMD EPYC).", "LDA forces on displaced atoms in VASP, 6 runs (49 atoms): 233 to 1,352 s each on 32 vCPUs (AMD EPYC, Intel Xeon).", "LDA permittivity and Born charges by perturbation theory in VASP (49 atoms): 3,360 s on 32 vCPUs (Intel Xeon).", "LDA relaxation under constant forces in VASP (49 atoms): 460 s on 32 vCPUs (Intel Xeon).", "LDA levels on a fine mesh in VASP (49 atoms): 778 s on 32 vCPUs (AMD EPYC).", "HSE06 single point in VASP, 2 runs (49 atoms): 1,160 to 2,070 s each on 32 vCPUs (AMD EPYC, Intel Xeon).", "dielectric-dependent hybrid single point in VASP (49 atoms): 1,768 s on 32 vCPUs (Intel Xeon)."]}